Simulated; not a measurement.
{"step": "H2O* + Br* → HBr* + OH*", "covered_by": "Br*, 7 in the cell, or 6.3 a nm²", "face": "Mo(321)", "about": "Part of a network of reactions for the thermal atomic layer deposition of Mo on itself. The slab was cut from the crystal at rev-vdW-DF2's lattice (a = 3.149 Å), and is 8.2 Å thick, with its lowest 45% of atoms held. It has narrow (110) terraces, between close-packed steps. In rev-vdW-DF2's tests of this slab with Cl, CO and an adatom, a finer k-mesh than the energies' moved an energy of adsorption by up to 0.02 eV (0.9%), a wider cell (where the site was the same) by 0.010 eV (0.5%), and more held layers by 0.007 eV (0.4%), where the percentages are of those energies' mean size.", "method": "Plane-wave PAW DFT in our DFT code. rev-vdW-DF2 made the structures and vibrations, from starts that learned potentials proposed, and r²SCAN+rVV10, optB88-vdW and RPBE are single points on those structures. optB88-vdW is close kin to rev-vdW-DF2, so their agreement shows little. RPBE has no dispersion, so it binds large fragments too weakly, to the slab and to each other. A star marks what is adsorbed. Energies are electronic, with no zero-point energy unless they say so. PET-MAD ran with D3 dispersion. The slab is Mo66, with its lowest 30 atoms held, in a cell of 1.11 nm² by 25 Å, with a dipole correction. Its k-mesh is 2×2 shifted for structures and 3×3 for energies, which are extrapolated from a Gaussian smearing of 0.2 eV. Each energy had a search for lower electronic states. rev-vdW-DF2's also tested for a magnet, and the other methods have spin only where it found one. In a bond or a structure the slab's atoms are marked (s) and the layer's (l), and z is from the slab's highest atom under the layer alone. Atoms count as bonded within 1.22 times the sum of their covalent radii plus 0.1 Å, and hollows of different stacking aren't told apart. Wavenumbers are with the slab held still, so by the reduced mass the stretch of a bond to one of its atoms is too low, by up to about half where that atom is much the lighter. The layer is held still too, so the stretch of a heavy atom's bond to one of its light atoms can be several times too low. The layer's copies are spectators, and whatever the equation names is added to them. Every structure has that same count, which stay whole on the slab but are arranged anew, and its energy is taken against the layer alone, as its own search arranged it, which needn't be the lowest way. What is added can squeeze the spectators into the rest of a small cell, which can cost more than on a wide face at this coverage. Only a metal atom that is added, bare or in a complex, may bond to spectators, and not if one of its ligands is their like. Any other bond to one counts as another species, and so as another step. Whether such a layer would form, or last at a process's temperature, isn't tested here. Each reactant and product is at its lowest found, in a cell of its own with the whole layer.", "the_layer_alone_in_rev-vdW-DF2": {"copies_by_their_bonds": {"Br to 3 Mo": 4, "Br to 2 Mo": 3}}, "search": "The learned potential PET-MAD began 18 scans and 40 guesses with the bonds half made, tried tops in 112 further arrangements of the spectators, and refined the lowest. DFT tried 3 of its lowest paths, and a lower one may exist. Moves between sites, of the spectators too, are taken to be faster than the step.", "known_errors": ["Against 15 barriers of small molecules on Ru, Rh, Ir and NiAl, derived from measurements (three are those of functionals that match molecular beams, one of them RPBE), the mean absolute error was 0.41 eV (46% of the mean size) in rev-vdW-DF2, 0.50 (55%) in r²SCAN+rVV10, 0.35 (39%) in optB88-vdW and 0.16 (18%) in RPBE. On average rev-vdW-DF2 put the 7 from the gas 0.56 eV (77%) too low, the 5 splittings on the surface 0.29 eV (31%) too low and the 3 recombinations 0.28 eV (22%) too high. In rev-vdW-DF2, 29 differences between them of over 0.2 eV (0.87 on average) were 58% off, and 86% had the right sign. So rev-vdW-DF2 missed our pass mark (0.2 eV and 25%, with differences under 50% off and 85% right in sign). RPBE met it. Trends between faces are barely tested. No measured case had a halogen, a precursor or a large ligand, or was on Mo or a silicide.", "That check is of clean faces. Among spectators only two values were checked, water's binding among O on Ru and CO's barrier to burning among O on Rh (with 0.44 of a layer, against the measured 0.5), and the mean absolute error was 0.18 eV (20% of the mean size) in rev-vdW-DF2, 0.33 (37%) in r²SCAN+rVV10, 0.18 (21%) in optB88-vdW and 0.27 (30%) in RPBE. These are too few for a pass.", "A lower arrangement may exist. A fragment that is no step's reactant has seldom had such a start.", "Of 161 random states and tops on covered faces, a search twice as long from another seed found one lower by over 0.1 eV for 29 (18%), by 1.12 eV at most, and only a higher one for 25. It found one for 1 of the 2 that had none.", "In 14 random cases with no spin in the narrower cells, VASP's r²SCAN+rVV10 gave the saddles' heights over their two ends within 0.008 eV of this program's on average (1.0% of their mean size), and 0.04 eV at worst."], "outcome": "The top is a saddle that was converged on DFT's forces, with a negative curvature along its mode. DFT relaxations from its two sides gave the structures before and after it. Those could stop at 0.05 eV/Å, so either may be a shelf and no true minimum. The saddle's mode hardly changes the reacting O–H or H–Br distance, so it's mainly another motion, such as a turn, a slide or an approach to the slab.", "top_above_the_reactants_eV": {"covered": {"rev-vdW-DF2": 0.87, "r²SCAN+rVV10": 0.94, "optB88-vdW": 0.81, "RPBE": 0.81, "range": "0.13 eV, 15% of their mean size (0.13 eV without RPBE)"}, "clean": {"rev-vdW-DF2": 1.14, "r²SCAN+rVV10": 1.2, "optB88-vdW": 1.12, "RPBE": 1.2}}, "top_above_the_products_eV": {"covered": {"rev-vdW-DF2": 0.19, "r²SCAN+rVV10": 0.18, "optB88-vdW": 0.2, "RPBE": 0.47, "range": "0.29 eV, 112% of their mean size (0.02 eV without RPBE)"}, "clean": {"rev-vdW-DF2": 0.13, "r²SCAN+rVV10": 0.12, "optB88-vdW": 0.12, "RPBE": 0.09}}, "reaction_energy_eV": {"covered": {"rev-vdW-DF2": 0.68, "r²SCAN+rVV10": 0.76, "optB88-vdW": 0.61, "RPBE": 0.34, "range": "0.42 eV, 70% of their mean size (0.15 eV without RPBE)", "signs": "agree"}, "clean": {"rev-vdW-DF2": 1.01, "r²SCAN+rVV10": 1.08, "optB88-vdW": 1.0, "RPBE": 1.11}}, "rise_of_the_top_from_the_clean_face_eV": {"rev-vdW-DF2": 0.93, "r²SCAN+rVV10": 0.98, "optB88-vdW": 0.91, "RPBE": 1.26, "range": "0.35 eV, 34% of their mean size (0.07 eV without RPBE)", "signs": "agree"}, "rates": {"about": "By transition-state theory, at kT/h over the highest in free energy of the top and the two sides, with no tunnelling, diffusion or count of equivalent paths. Where two fragments meet, a constant is per site, and is to be multiplied by both coverages. The adsorbate's atoms vibrate harmonically on a rigid slab, with imaginary modes and those under 50 cm⁻¹ raised to that, which understates the entropy of what is loosely bound. They leave out the layer's own vibrations and the entropy of its arrangements.", "°C": [200, 300, 400], "forward": {"rev-vdW-DF2_zero_point_change_to_the_top_eV": -0.1, "rev-vdW-DF2_prefactor_over_the_top_at_300_°C_per_s": "3.4e+12", "log10_rate_constant_per_s": {"rev-vdW-DF2": [4.3, 5.7, 6.8], "r²SCAN+rVV10": [3.6, 5.1, 6.2], "optB88-vdW": [5.0, 6.3, 7.2], "RPBE": [4.9, 6.3, 7.2], "range": [1.4, 1.2, 1.0], "range_without_RPBE": [1.4, 1.2, 1.0]}}, "backward": {"rev-vdW-DF2_zero_point_change_to_the_top_eV": 0.02, "rev-vdW-DF2_prefactor_over_the_top_at_300_°C_per_s": "1.8e+11", "log10_rate_constant_per_s": {"rev-vdW-DF2": [9.0, 9.4, 9.6], "r²SCAN+rVV10": [9.2, 9.5, 9.7], "optB88-vdW": [9.0, 9.3, 9.6], "RPBE": [6.1, 6.9, 7.5], "range": [3.1, 2.6, 2.2], "range_without_RPBE": [0.2, 0.2, 0.1]}}}, "in_rev-vdW-DF2": {"apart": {"H2O*": "O to 1 Mo", "Br*": "Br to 3 Mo", "HBr*": "it lies clear of the slab", "OH*": "O to 2 Mo"}, "along_the_path": {"before": {"eV_against_the_top_on_the_structures_mesh": -0.92, "parting_O1–H2_Å": 0.98, "forming_H2–Br4_Å": 3.86, "bonded": "O to 1 Mo; Br to 3 Mo"}, "top": {"eV_against_the_top_on_the_structures_mesh": 0.0, "parting_O1–H2_Å": 1.79, "forming_H2–Br4_Å": 1.47, "bonded": "O to 2 Mo"}, "after": {"eV_against_the_top_on_the_structures_mesh": -0.3, "parting_O1–H2_Å": 1.88, "forming_H2–Br4_Å": 1.46, "bonded": "O to 2 Mo"}}, "at_the_top": {"bonds_to_the_slab_Å": {"O1–Mo(s)": [2.09, 2.1]}, "own_bonds_Å": {"O1–H3": 0.98, "H2–Br4": 1.47}, "bader_charge_e": -0.59, "bader_charges_e": {"O1": -1.16, "H2": 0.22, "H3": 0.58, "Br4": -0.23}, "work_function_eV": {"the_layer_alone": 4.72, "with_it": 4.77}, "wavenumbers_cm-1": "9 40 69 158 384 432 457 467 614 685 2146 3614", "to_the_nearest_spectators_Å": ["O1–Br(l) 3.02", "O1–Br(l) 3.07", "Br4–Br(l) 3.52"], "structure_Å": "O1 0.00 0.00 1.58; H2 -1.04 -1.06 2.58; H3 0.58 0.63 2.04; Br4 -2.04 -2.12 2.74; Mo(s) -1.25 0.75 0.06; Mo(s) 0.74 -1.19 0.03; Br(l) -1.95 2.25 2.11; Br(l) 1.72 -2.46 2.22; Br(l) -5.04 -1.54 1.00"}}, "notes": ["HBr* is bound differently on the clean face (Br to 2 Mo), so the two faces' values are of unlike states."], "doubts": ["Some of these results are doubtful; see the notes after them."], "notes_on_the_results": {"doubts": ["On a rigid slab the saddle has no imaginary mode, so its lowest one is left out of the rates."]}, "run_times": ["a search for a fragment's layers with the learned potential PET-MAD (80 atoms): 1,200 s on 16 vCPUs (AMD EPYC).", "anneals by molecular dynamics, and relaxations with a learned potential, and not DFT (73 atoms): 96 s on one shared H100.", "relaxations with a learned potential, and not DFT (73 atoms): 1 s on one shared H100.", "rev-vdW-DF2 relaxation of a slab in our DFT code, 4 runs (73 atoms): 66 to 90 s each on 16 vCPUs (AMD EPYC).", "rev-vdW-DF2 single point on a slab in our DFT code, with a search for lower electronic states, 3 runs (73 to 77 atoms): 28 to 776 s each on 16 vCPUs (AMD EPYC, Intel Xeon).", "a search for a fragment's poses with the learned potential PET-MAD (69 atoms): 110 s on 16 vCPUs (AMD EPYC).", "a search for a step's saddles with the learned potential PET-MAD, 2 runs (70 to 77 atoms): 933 to 1,631 s each on 16 vCPUs (AMD EPYC, Intel Xeon).", "a search for a fragment's poses among spectators with the learned potential PET-MAD (76 atoms): 237 s on 16 vCPUs (AMD EPYC).", "rev-vdW-DF2 search for a saddle and its ends in our DFT code, with the learned potential PET-MAD choosing the steps (77 atoms): 985 s on 16 vCPUs (Intel Xeon).", "r²SCAN+rVV10 single point on a slab in our DFT code, with a search for lower electronic states, 2 runs (73 to 77 atoms): 178 to 301 s each on 16 vCPUs (AMD EPYC, Intel Xeon).", "optB88-vdW single point on a slab in our DFT code, with a search for lower electronic states, 2 runs (73 to 77 atoms): 58 to 110 s each on 16 vCPUs (AMD EPYC).", "RPBE single point on a slab in our DFT code, with a search for lower electronic states, 2 runs (73 to 77 atoms): 48 s each on 16 vCPUs (AMD EPYC).", "rev-vdW-DF2 force constants of an adsorbate by finite differences in our DFT code (77 atoms): 414 s on 16 vCPUs (AMD EPYC)."]}